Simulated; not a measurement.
{"formula": "Co3Ir2", "space_group": "R-3m", "property": "Mössbauer parameters", "of": {"nucleus": "193Ir"}, "method": {"name": "r²SCAN", "program": "dft", "known_error": "These runs use the DFT code's usual PAW data, as the ground state did."}, "notes": ["The hyperfine field rests on the calculated magnetic order, leaves out its orbital and dipolar parts, which can be as large, and isn't given as a value. It has hardly been tested at this nucleus, and may be several times off.", "Spin–orbit coupling is left out, which can move the gradients at and beside Ir. In our tests it moved some heavy elements' by next to nothing, and Bi's in Bi₂Se₃ by over half.", "The gradients are those of the magnetic state, whose order, uneven filling of the orbitals or slight distortion can give a site a gradient or an asymmetry that the structure's symmetry forbids.", "The remaining notes are on the crystal's structure and ground state.", "r²SCAN puts the magnetic metals Cr, Fe and Co too low in energy beside many of their compounds, so one that has been made can seem unstable, most of all where that element is among its competing phases.", "r²SCAN can give a metal moments that are too large, or that the real one lacks, and can choose the wrong order."], "values": {"sites": {"Ir": {"isomer_shift_mm_per_s": 0.72, "quadrupole_splitting_mm_per_s": 0.79, "Vzz_1e21_V_per_m2": 5.1, "asymmetry": 0, "Vzz_axis": "along c", "contact_hyperfine_field_T": null}}}, "structure": {"cell": {"a": 2.636, "c": 31.312}, "sites": [["Co", "3a", 0, 0, 0], ["Co", "6c", 0, 0, 0.1974], ["Ir", "6c", 0, 0, 0.4008]], "relaxed_in": "r²SCAN", "starting_structure": "a calculated one from the Alexandria database"}, "ground_state": {"method": "r²SCAN", "program": "dft", "energy_above_hull_meV_per_atom": 58, "magnetic_order": "ferromagnetic"}, "notes_on_the_results": {"notes": ["The parameters are for atoms at rest. Velocities are for the γ ray of 73 keV. The splitting has the sign of eQVzz, for the ground level's tabulated quadrupole moment Q of +751 mb (Stone, IAEA, INDC(NDS)-0833, 2021).", "At Ir, a coarser mesh of k-points changes the quadrupole splitting by 0.08 mm/s.", "At Ir the calculation gives a contact hyperfine field of −31.6 T, counted as positive along the crystal's net spin moment.", "By Löwdin's projections in the DFT code, Ir's d orbitals hold 8.00 electrons, and dxy + dx²−y² − (dxz + dyz)/2 − dz² is −0.26, with z along the axis of Vzz. These counts move charge from anions to cations, so they compare only between sites with like neighbours, and to about 0.03 electron. A positive imbalance makes Vzz more positive, but uneven p orbitals, which aren't counted, often outweigh it.", "The isomer shift is against Ir metal, from the density at the nucleus by a straight line that is fitted to the measured shifts of 7 sites. So few sites make the known error itself unsure, and five of them are complex ions, which we calculated in salts of our own choice."]}, "run_times": {"this_property": ["r²SCAN single point with electric field gradients, 3 runs (5 atoms, 6,534 k-points, spin-polarised): 36 to 68 s each on 16 vCPUs (Intel Xeon), summing to 2.5 min.", "r²SCAN search for the lowest filling of the orbitals with electric field gradients (5 atoms, 6,534 k-points, spin-polarised): 3.3 min on 16 vCPUs (Intel Xeon).", "r²SCAN single point with electric field gradients on a coarser k-mesh as a check (5 atoms, 3,125 k-points, spin-polarised): 1.9 min on 4 vCPUs (Intel Xeon).", "r²SCAN single point (5 atoms, 1,600 k-points, spin-polarised): 63 s on 4 vCPUs (AMD EPYC).", "Together these used 1.7 vCPU-hours."]}}